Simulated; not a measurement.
{"formula": "Ca3SiO5", "space_group": "Cm", "property": "elastic stiffness", "method": {"name": "r²SCAN, from the stresses under small strains with the atoms relaxed, at 0 K", "program": "dft", "known_error": "In our tests of r²SCAN on semiconductors and insulators without moments, the bulk modulus was typically 6% from the measured one (167 crystals), and the shear modulus 4%, mostly too high (57)."}, "notes": ["The remaining notes are on the crystal's structure and ground state.", "The gap in r²SCAN is typically 20 to 30% too narrow, by our tests."], "caution": "Some of these results are doubtful; see the notes after them.", "structure": {"cell": {"a": 12.198, "b": 7.082, "c": 9.198, "beta": 116.02}, "sites": [["Ca", "2a", 0, 0, 0], ["Ca", "2a", 0.146, 0, 0.614], ["Ca", "2a", 0.4157, 0, 0.352], ["Ca", "4b", 0.1794, 0.2476, 0.3079], ["Ca", "4b", 0.2067, 0.2384, 0.9472], ["Ca", "4b", 0.4219, 0.261, 0.6595], ["Si", "2a", 0.4699, 0, -0.0006], ["Si", "2a", 0.6903, 0, 0.6613], ["Si", "2a", 0.8934, 0, 0.2941], ["O", "2a", 0.0223, 0, 0.2754], ["O", "2a", 0.0526, 0, 0.7849], ["O", "2a", 0.2143, 0, 0.1543], ["O", "2a", 0.2956, 0, 0.5224], ["O", "2a", 0.3206, 0, 0.9004], ["O", "2a", 0.5227, 0, 0.1982], ["O", "2a", 0.7483, 0, 0.5312], ["O", "2a", 0.7667, 0, 0.1289], ["O", "2a", 0.7996, 0, 0.8441], ["O", "4b", 0.0202, 0.3113, 0.9476], ["O", "4b", 0.1077, 0.3141, 0.6426], ["O", "4b", 0.3893, 0.3111, 0.3924]], "relaxed_in": "r²SCAN", "starting_structure": "a calculated one from the Alexandria database"}, "values": {"bulk_modulus_GPa": null, "shear_modulus_GPa": null, "young_modulus_GPa": null, "poisson_ratio": null, "elastically_stable": null, "elastic_constants_GPa": null, "density_g_per_cm3": 3.19}, "measured": ["Measured on Ca3SiO5 (phase not stated): density 3.16 g/cm³.", "Measured on Ca3SiO5 (phase not stated): density 3.13 g/cm³."], "ground_state": {"method": "r²SCAN", "program": "dft", "energy_above_hull_meV_per_atom": 56, "magnetic_order": "none"}, "notes_on_the_results": {"notes": ["A strain of about 1% moves atoms by up to 1.26 Å, and that cell ends about 15 meV per atom below the relaxed crystal. So the crystal is unstable, or only a small barrier keeps it from a lower structure, and there are no reliable elastic constants. Atoms of the site O7, counting that element's sites in the structure's order, move furthest, one of them roughly along [1−11], under the strain ε₅ = +1.5%, ε₆ = −1.5% (x along a and y in the plane of a and b).", "A linear fit to the stresses all the same gives, in GPa, C₁₁ = 156, C₁₂ = 73.6, C₁₃ = 43.1, C₂₂ = 273, C₂₃ = 76.8, C₃₃ = 146, C₄₄ = 39.6, C₅₅ = 45.4, C₆₆ = 11.1, C₁₅ = 9.4, C₂₅ = 15.0, C₃₅ = 7.4, C₄₆ = −12.3 (atoms relaxed under strains of about 1%, x along a and y in the plane of a and b). Hill's mean of those gives a bulk modulus of 99.9 GPa and a shear modulus of 33.1 GPa. These numbers may be far off, and don't count as results.", "That fit includes the lower structure's stress, so its numbers aren't this crystal's.", "The remaining notes are on the crystal's structure and ground state.", "Another structure of this formula, one from the Materials Project in space group P-1, lies 40 meV per atom below the crystal."]}, "run_times": {"this_property": ["r²SCAN relaxation in a fixed cell for the elastic constants, 8 runs (27 atoms, 48 k-points): from 15 s (5 steps) to 1.7 min (11 steps) on 16 vCPUs, summing to 6.8 min."]}}